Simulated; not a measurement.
{"formula": "SrVO3", "space_group": "P-1", "property": "relaxed structure and formation energy", "method": {"name": "r²SCAN+U (U = 1 eV on V)", "program": "dft", "known_error": "On oxides and halides with a U in our tests, it missed measured formation enthalpies by 0.03 eV per atom and volumes by 1% on average. Its competing phases and elements may have used any of our builds. Put on one zero, their energies agreed within 0.13 meV per atom in nine of ten, but about one magnetic run in fifty ended in another state."}, "notes": ["A learned potential took the relaxation's first steps, and DFT finished it. No distortion of lower symmetry was looked for, except any that an order of spins or orbitals brings, so the crystal may be unstable against one.", "The hull is built from a list of measured and predicted phases of these elements, in the same method. Most of those were relaxed by a learned potential and then loosely by DFT, which in a few left the potential's cell as it was.", "The energies of the metals with a U, and of O₂, F₂ and Cl₂, each have a shift that is fitted to measured formation enthalpies.", "A label such as O1 counts that element's sites, in the structure's order.", "The formation energy is relative to fcc Sr (ferromagnetic in r²SCAN, unlike the real metal; the moments lower that metal by about 8 meV per Sr atom), V's fitted energy and O₂'s fitted energy.", "Its gap is called direct or indirect in the zone of the magnetic cell, which is twice as large as the crystal's primitive cell and folds its bands.", "In our tests on six oxides and oxyhalides of Ti or V with one d electron, the gap in r²SCAN with a U was 0.1 to 0.7 eV too narrow in three, but about 0.8 too wide in the three whose measured gaps are only 0.1 to 0.2 eV.", "r²SCAN+U can choose the wrong magnetic order, or give one to a crystal that really has none.", "A U can give moments to a compound with one d electron that really has none, as it does the metal SrVO₃, and VO₂, whose ions really pair."], "caution": "Some of these results are doubtful; see the notes after them.", "structure": {"cell": {"a": 5.158, "b": 5.398, "c": 5.732, "alpha": 112.85, "beta": 99.1, "gamma": 91.74}, "sites": [["Sr", "2i", 0.2283, 0.331, 0.1823], ["V", "2i", 0.2568, 0.9654, 0.5841], ["O", "2i", 0.0071, 0.7716, 0.2935], ["O", "2i", 0.2575, 0.8563, 0.8266], ["O", "2i", 0.4653, 0.2469, 0.5717]], "relaxed_in": "r²SCAN+U (U = 1 eV on V)", "before_relaxation": {"source": "a calculated one from the Alexandria database", "space_group": "P-1", "cell": {"a": 5.301, "b": 5.513, "c": 5.842, "alpha": 113.79, "beta": 99.29, "gamma": 92.58}, "sites": [["Sr", "2i", 0.2152, 0.333, 0.1912], ["V", "2i", 0.2612, 0.9725, 0.5896], ["O", "2i", 0.003, 0.7697, 0.3023], ["O", "2i", 0.2495, 0.8736, 0.8371], ["O", "2i", 0.4705, 0.2479, 0.5649]]}}, "values": {"formation_energy_eV_per_atom": -2.871, "energy_above_hull_meV_per_atom": 80, "band_gap_eV": 1.69, "gap_is_direct": true, "least_direct_gap_eV": 1.69, "density_g_per_cm3": 4.29, "volume_Å3_per_atom": 14.45, "magnetic_order": "antiferromagnetic", "kind_of_order_is_decided_in_this_method": true, "net_moment_μB_per_formula_unit": 0.0, "dimensions_of_bonding": 3, "is_polar": false, "nearest_neighbours_Å": {"V–O": 1.71, "Sr–O": 2.5}, "neighbours": {"Sr": "7 O at 2.50 to 2.87 Å", "V": "5 O at 1.71 to 2.00 Å [VO₅ trigonal bipyramid]", "O1": "2 V at 1.85 and 2.00 Å (92° apart) and 2 Sr at 2.57 and 2.64 Å", "O2": "1 V at 1.71 Å and 3 Sr (1 at 2.61, 1 at 2.66 and 1 at 2.87 Å)", "O3": "2 V at 1.87 and 1.97 Å (98° apart) and 2 Sr at 2.50 and 2.58 Å"}, "shortest_distances_of_other_pairs_Å": {"V–V": 2.76, "Sr–V": 3.26, "Sr–Sr": 3.85}, "lowest_mixture_of_other_formulas": [{"formula": "Sr3V2O8", "space_group": "R-3m", "share_of_atoms": 0.65, "formation_energy_eV_per_atom": -3.057, "structure_is_from": "the Materials Project"}, {"formula": "SrV2O4", "space_group": "Pmmn", "share_of_atoms": 0.35, "formation_energy_eV_per_atom": -2.745, "structure_is_by_analogy": true}], "energy_above_that_mixture_meV_per_atom": 77}, "measured": ["Measured on SrVO3 (Pm-3m): volume 11.32 Å³/atom (diffraction).", "Measured on SrVO3 (Pm-3m): volume 11.33 Å³/atom (diffraction).", "Measured on SrVO3 (Pm-3m): volume 11.35 Å³/atom (diffraction)."], "notes_on_the_results": {"notes": ["Through its 7 O, Sr shares edges with 4 Sr and 3 V, and corners with 2 Sr and 5 V. Through its 5 O, V shares edges with 3 Sr and 2 V, and corners with 5 Sr.", "The crystal lies 80 meV per atom above another structure of this formula, one built by analogy with a form of CaVO₃, in space group Cmmm. That structure has a formation energy of −2.951 eV per atom and 11.5 Å³ per atom, and is listed with 20 atoms in its primitive cell. On its own mesh of k-points, that structure's gap is zero in r²SCAN+U (a full calculation may find another magnetic order, and a gap that differs by about 1 eV).", "Another structure of this formula, a measured one (COD 1512117) in space group Pm-3m, lies 68 meV per atom below the crystal.", "Against the structure on which the magnetic orders were first compared, the lowest one's relaxation strains the crystal by up to 1.4% and shifts atoms by up to 0.05 Å.", "Occupations of the d shells' natural orbitals, out of 1 for each spin, with U = 1 eV on V: V, majority 0.97, 0.35, 0.32, 0.28, 0.23 and minority 0.31, 0.28, 0.26, 0.20, 0.12.", "The electrons with a U may settle in several states, and this is the lowest that a search found in this cell."]}, "run_times": {"relaxation_and_ground_state": ["The learned potential PET-OMat, first guess at the structure, which DFT may not use (10 atoms): 15 s on 4 vCPUs (AMD EPYC).", "r²SCAN+U single point, 13 runs: from 7 s (10 atoms, 72 k-points, light settings) to 16 s (10 atoms, 72 k-points, spin-polarised) on 4 vCPUs (AMD EPYC), summing to 2.6 min.", "r²SCAN+U single point, 18 runs (spin-polarised): from 7 s (20 atoms, 36 k-points, light settings) to 21 s (20 atoms, 144 k-points) on 16 vCPUs (AMD EPYC), summing to 3.2 min.", "r²SCAN+U search for the lowest filling of the orbitals, 2 runs (spin-polarised, light settings): 7 s (20 atoms, 12 k-points) and 20 s (10 atoms, 18 k-points) on 4 vCPUs (AMD EPYC).", "r²SCAN+U relaxation, 4 runs: from 7 s (10 atoms, 64 k-points, 2 steps) to 20 s (20 atoms, 32 k-points, spin-polarised, 7 steps) on 16 vCPUs (AMD EPYC), summing to 56 s.", "r²SCAN+U single point with band energies, 3 runs (20 atoms, 144 k-points, spin-polarised): from 22 s (bands at 15 k-points) to 41 s (bands at 137 k-points) on 16 vCPUs (AMD EPYC), summing to 90 s.", "Together these used 1.7 vCPU-hours."]}}